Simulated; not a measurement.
{"formula": "K3Sc(BO3)2", "space_group": "P-3m1", "property": "Bader charges", "method": {"name": "r²SCAN, with Bader's analysis of the density", "program": "our DFT code", "known_error": "In our tests on over 100 crystals, our DFT code's and VASP's mean charges of an element differed by 0.01 e in the median, and by about 0.3 e at most, in perchlorates, where our DFT code's match a calculation with all the electrons."}, "notes": ["A Bader charge is not an oxidation state: in a salt it's usually smaller, and in an alloy it also counts how the atoms share the space.", "Our own script averages the atoms' charges, and gives any maximum of the density on a bond between two like atoms of a non-metal or metalloid to those atoms.", "The remaining notes are on the crystal's structure and ground state.", "The gap in r²SCAN is typically 20 to 30% too narrow, by our tests."], "structure": {"cell": {"a": 5.372, "c": 6.667}, "sites": [["K", "1a", 0, 0, 0], ["K", "2d", "1/3", "2/3", 0.2574], ["Sc", "1b", 0, 0, 0.5], ["B", "2d", "1/3", "2/3", 0.6889], ["O", "6i", 0.1846, 0.8154, 0.6891]], "relaxed_in": "r²SCAN", "starting_structure": "a calculated one from the Alexandria database"}, "values": {"mean_charges_e": {"K": 0.84, "Sc": 2.16, "B": 2.39, "O": -1.58}, "mean_basin_volumes_Å3": {"K": 19.1, "Sc": 8.5, "B": 1.7, "O": 16.1}}, "ground_state": {"method": "r²SCAN", "program": "our DFT code", "energy_above_hull_meV_per_atom": 0, "magnetic_order": "none"}, "run_times": {"this_property": ["Our DFT code, r²SCAN single point with Bader charges (12 atoms, 288 k-points): 23 s on 4 vCPUs (Intel Xeon)."]}}